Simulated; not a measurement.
{"formula": "Rb2Sc2PaTe6", "space_group": "C2/m", "property": "band gap", "method": {"name": "HSE06, without phonons or spin–orbit coupling", "program": "dft", "known_error": "We have no test on such magnets, and in our tests on four magnetic dioxides of actinides HSE06 missed the measured gap by 0.3 eV on average."}, "notes": ["The least direct gap is taken within one spin.", "Spin–orbit coupling, which is left out, splits a partly filled f shell, and may change this gap markedly.", "Coordinates of k are in the reciprocal axes of the conventional cell.", "The remaining notes are on the crystal's structure and ground state.", "Few compounds of Pa have been made, so a missing competing phase is likelier than usual.", "A partly filled 5f shell has several states in r²SCAN, and a calculation can end in one that is up to 0.1 eV per atom above the lowest, with another gap and another ranking of the magnetic orders.", "r²SCAN+rVV10 can choose the wrong magnetic order, or give one to a crystal that really has none."], "caution": "The crystal's structure or ground state is in some doubt; see the notes after the results.", "values": {"band_gap_eV": 1.69, "gap_type": "between opposite spins", "valence_top_at": "Γ", "conduction_bottom_at": "zone-boundary point k = (0.5, 0.5, −0.5)", "least_direct_gap_eV": 2.04, "least_direct_gap_at": "zone-boundary point k = (0.5, 0.5, −0.5)", "band_gap_with_spin_orbit_eV": null}, "structure": {"cell": {"a": 7.421, "b": 12.916, "c": 8.947, "beta": 105.58}, "sites": [["Rb", "4g", 0, 0.1621, 0], ["Sc", "4h", 0, 0.3325, 0.5], ["Pa", "2c", 0, 0, 0.5], ["Te", "4i", 0.2863, 0, 0.3049], ["Te", "8j", 0.2373, 0.172, 0.6953]], "relaxed_in": "r²SCAN+rVV10", "starting_structure": "a calculated one from the Alexandria database"}, "ground_state": {"method": "r²SCAN+rVV10", "program": "dft", "energy_above_hull_meV_per_atom": 3, "band_gap_eV": 0.56, "band_gap_with_spin_orbit_eV": 0.39, "magnetic_order": "ferromagnetic", "kind_of_order_is_decided_in_this_method": false}, "notes_on_the_results": {"notes": ["The valence top is in the minority spin, and the conduction bottom in the other.", "HSE06 with spin–orbit coupling isn't set up here for magnets. The change that the coupling makes in r²SCAN+rVV10 would leave a gap of 1.52 eV, but what it does to this partly filled shell there needn't hold in HSE06.", "The remaining notes are on the crystal's structure and ground state.", "The ground state's moments on protactinium are the spins alone, without the orbital moments that spin–orbit coupling brings. The real moments on protactinium, and their order, may be quite different, or they may vanish.", "The magnetic order is undecided, since the lowest states are too close to rank with confidence."]}, "run_times": {"this_property": ["HSE06 single point with band energies, 2 runs (11 atoms, 3×3×3 k-mesh, bands at 6 k-points, spin-polarised): 5.1 to 10 min each on 16 vCPUs.", "PBEsol+U single point, 2 runs (11 atoms, 8 k-points, spin-polarised): 22 s to 1.7 min each on 4 vCPUs (Intel Xeon).", "PBEsol+U search for the lowest filling of the orbitals (11 atoms, 8 k-points, spin-polarised, light settings): 60 s on 4 vCPUs (Intel Xeon).", "Together these used 4.3 vCPU-hours."]}}